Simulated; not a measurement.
{"formula": "CsNaHfS3", "space_group": "Cmcm", "property": "relaxed structure and formation energy", "method": {"name": "r²SCAN+rVV10", "program": "dft"}, "notes": ["A learned potential took the relaxation's first steps, and DFT finished it. No distortion of lower symmetry was looked for, except any that an order of spins or orbitals brings, so the crystal may be unstable against one.", "The values with spin–orbit coupling rest on a further run, with no atom moved. All the others leave it out.", "The hull is built from a list of measured and predicted phases of these elements, in the same method. Most of those were relaxed by a learned potential and then loosely by DFT, which in a few left the potential's cell as it was.", "In our tests the cohesive energies of 22 transition metals missed by 0.4 eV per atom on average, and a compound carries its elements' errors in proportion.", "A label such as S1 counts that element's sites, in the structure's order.", "The formation energy is relative to bcc Cs, bcc Na, hcp Hf and orthorhombic S₈.", "Our list of phases has no other structure of this formula, so none was compared.", "The gap in r²SCAN+rVV10 is typically 20 to 30% too narrow, by our tests."], "values": {"formation_energy_eV_per_atom": -1.715, "energy_above_hull_meV_per_atom": 40, "cohesive_energy_eV_per_atom": 4.69, "band_gap_eV": 2.32, "gap_is_direct": false, "least_direct_gap_eV": 2.38, "density_g_per_cm3": 4.25, "volume_Å3_per_atom": 28.05, "magnetic_order": "none", "formation_energy_with_spin_orbit_eV_per_atom": -1.714, "band_gap_with_spin_orbit_eV": 2.32, "least_direct_gap_with_spin_orbit_eV": 2.38, "dimensions_of_bonding": 3, "is_polar": false, "nearest_neighbours_Å": {"Hf–S": 2.32, "Na–S": 2.69, "Cs–S": 3.52}, "neighbours": {"Cs": "12 S (4 at 3.52 to 3.64 and 8 at 4.09 to 4.26 Å), 3 Na (1 at 4.08 and 2 at 4.12 Å) and 1 Hf at 4.19 Å [distorted CsS₁₂ cuboctahedron]", "Na": "5 S (1 at 2.69 and 4 at 2.78 Å) [NaS₅ square pyramid]", "Hf": "5 S (1 at 2.32 and 4 at 2.52 Å) [HfS₅ square pyramid]", "S1": "1 Hf at 2.32 Å, 1 Na at 2.69 Å and 4 Cs (2 at 3.52 and 2 at 3.64 Å)", "S2": "2 Hf at 2.52 Å (96° apart), 2 Na at 2.78 Å and 4 Cs (2 at 4.09 and 2 at 4.26 Å)"}, "shortest_distances_of_other_pairs_Å": {"Hf–Hf": 3.75, "Na–Na": 3.96, "Na–Hf": 3.99}, "lowest_mixture_of_other_formulas": [{"formula": "Cs2HfS3", "space_group": "Cmcm", "share_of_atoms": 0.5, "formation_energy_eV_per_atom": -1.783, "structure_is_by_analogy": true}, {"formula": "Na2HfS3", "space_group": "C2/m", "share_of_atoms": 0.5, "formation_energy_eV_per_atom": -1.726, "structure_is_by_analogy": true}], "energy_above_that_mixture_meV_per_atom": 40}, "structure": {"cell": {"a": 7.272, "b": 13.279, "c": 6.972}, "sites": [["Cs", "4c", 0, 0.2364, 0.25], ["Na", "4c", 0, 0.9291, 0.25], ["Hf", "4c", 0, 0.552, 0.25], ["S", "4c", 0, 0.7265, 0.25], ["S", "8e", 0.2689, 0, 0]], "relaxed_in": "r²SCAN+rVV10", "before_relaxation": {"source": "a calculated one, made by putting other elements into a structure from the Materials Project or the Crystallography Open Database and relaxing it with the learned potential PET-OMat", "space_group": "Cmcm", "cell": {"a": 7.35, "b": 13.679, "c": 7.023}, "sites": [["Cs", "4c", 0, 0.2377, 0.25], ["Na", "4c", 0, 0.9258, 0.25], ["Hf", "4c", 0, 0.5521, 0.25], ["S", "4c", 0, 0.7228, 0.25], ["S", "8e", 0.2716, 0, 0]]}}, "notes_on_the_results": {"notes": ["Through its 5 S, Na shares edges with 2 Na and 2 Hf, and corners with 5 Hf. Through its 5 S, Hf shares edges with 2 Na and 2 Hf, and corners with 5 Na. That count leaves out Cs.", "No moments survive from a start with parallel spins.", "The band gap is indirect, from the zone-boundary point k = (0, 1, 0) to Γ. The least direct gap lies at the zone-boundary point k = (0, 1, 0). Here k is in the reciprocal axes of the conventional cell."], "on_the_method": {"known_error": "On compounds with a large volume per atom in our tests, it missed measured formation enthalpies by 0.06 eV per atom and volumes by 1.7% on average. Its competing phases and elements may have used any of our builds. Put on one zero, their energies agreed within 0.13 meV per atom in nine of ten, but about one magnetic run in fifty ended in another state."}}, "run_times": {"relaxation_and_ground_state": ["The learned potential PET-MAD, first guess at the structure, which DFT may not use (12 atoms): 12 s on 4 vCPUs (AMD EPYC).", "r²SCAN+rVV10 single point, 3 runs (12 atoms): from 12 s (16 k-points) to 19 s (36 k-points, spin-polarised) on 4 vCPUs (Intel Xeon), summing to 47 s.", "r²SCAN+rVV10 relaxation (12 atoms, 36 k-points, 7 steps): 13 s on 16 vCPUs (Intel Xeon).", "r²SCAN+rVV10 single point with band energies (12 atoms, 36 k-points, bands at 52 k-points): 6 s on 16 vCPUs (AMD EPYC).", "r²SCAN+rVV10 single point with band energies (12 atoms, 36 k-points, bands at 15 k-points): 13 s on 4 vCPUs (Intel Xeon).", "r²SCAN+rVV10+SOC single point with band energies (12 atoms, 16 k-points, bands at 9 k-points): 9 s on 16 vCPUs (Intel Xeon).", "Together these used 12 vCPU-minutes."]}}